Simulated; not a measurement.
{"formula": "CuAlP2Se6", "space_group": "R3", "property": "point defect", "of": {"defect": "O on Se's site", "site": ["Se", "9b", 0.0105, 0.3477, 0.1454]}, "method": {"name": "r²SCAN+rVV10 supercell at one k-point, searched from several starting structures in PBEsol, corrected for its size, and set against HSE06's band edges", "program": "VASP 6.6.1, with our DFT code for the band edges and the permittivity, and pydefect 0.10.1 for the correction", "known_error": "This sort of defect wasn't checked systematically, but donors' levels deeper than 0.1 eV were 0.4 eV from measured ones on average, and anion vacancies' 0.6 eV; formation energies were 0.5 eV off for Schottky and Frenkel pairs, nearly all in halides, and a like calculation of neutral oxygen vacancies was 0.8 eV off."}, "notes": ["Charges from +2 to −2 were calculated, in a supercell of 50 atoms whose images lie 9.9 Å apart. There, at one mean-value k-point, away from Γ, VASP relaxed 17 defect structures with PBEsol, and then, with r²SCAN+rVV10, the best at each charge that the defect held. A relaxation stops, often at its first step in the second functional, once it is predicted to gain under 4 meV more in the first or 8 meV in the second, and that gain is counted. One that runs out of steps may have up to 50 meV left. The size correction (after Kumagai and Oba) uses a static permittivity of 5.6 to 12.8 by axis. Of two sites it is on the one that is lowest at a charge of 0, by 0.18 eV in PBEsol. Its other charges were started only there, and on another site its levels may differ.", "An electron that might trap itself beside it wasn't sought. Only the nearest neighbours are listed, so longer bonds may be left out.", "The remaining notes are on the crystal's structure and ground state.", "r²SCAN+rVV10 puts Cu's and Ag's filled d levels too high, so such a compound's gap is typically 0.6 to 1.1 eV too narrow, and can close."], "caution": "Some of these results are doubtful; see the notes after them.", "structure": {"cell": {"a": 6.299, "c": 20.07}, "sites": [["Cu", "3a", 0, 0, 0], ["Al", "3a", 0, 0, 0.4033], ["P", "3a", 0, 0, 0.6747], ["P", "3a", 0, 0, 0.7848], ["Se", "9b", 0.0105, 0.3477, 0.1454], ["Se", "9b", 0.0252, 0.6497, 0.9774]], "relaxed_in": "r²SCAN+rVV10", "starting_structure": "a calculated one from the Materials Project"}, "values": {"stable_charges": null, "transition_levels": null, "formation_energy_with_fermi_level_at_valence_band_top_eV": null, "formation_energy_with_fermi_level_in_mid_gap_eV": null}, "ground_state": {"method": "r²SCAN+rVV10", "program": "our DFT code", "energy_above_hull_meV_per_atom": 0, "magnetic_order": "none"}, "notes_on_the_results": {"notes": ["The band edges are HSE06's, by our DFT code, 2.3 eV apart. Aligned by the mean electrostatic potential, HSE06's valence-band top lies 0.41 eV below r²SCAN+rVV10's, and its conduction-band bottom 0.21 eV above r²SCAN+rVV10's, whose gap is 1.65 eV with the supercell's settings. Unless it is said below, a deep level stays put while those edges move, so its depth changes by that edge's shift.", "The defect's levels aren't settled, since at a charge of +2 and −1 the whole cell rearranged. Started from the same rearrangement, the perfect supercell gains nothing that matters in PBEsol, so the rearrangement is the defect's own, and reaches too far for this cell.", "The study goes on without counting those runs of the defect, so none of the numbers below is settled. That leaves no calculated state at a charge of +2, though one there may be stable. It may lie far lower, so any formation energy below may be far too high, and any charge beyond those that were calculated is a guess. As the Fermi level rises through the gap, the defect's charge goes from +1 to 0, then −2. (+1/0) lies 0.18 eV above the valence-band top and 2.08 eV below the conduction-band bottom. (0/−2) lies 2.02 eV above the valence-band top and 0.24 eV below the conduction-band bottom. It takes more than one electron at once (negative U), and there the charge −1 lies 0.21 eV higher. At a charge of +1 the hole has a wide orbital made of the band's own states, so that hole's energy is counted from the valence-band top, and moves with it from r²SCAN to HSE06.", "At a charge of 0, it has 1 P at 1.56 Å and 1 Al at 1.86 Å, where Se had 1 P at 2.19 Å and 1 Al at 2.53 Å, and lies 0.8 Å off the site. At a charge of +1, with one unpaired electron and 49% of the atoms' spin on two Cu, it has 1 P at 1.55 Å and 1 Al at 1.87 Å, where Se had 1 P at 2.19 Å and 1 Al at 2.53 Å, and lies 0.8 Å off the site, and 2 Cu atoms have moved 1.0 to 1.3 Å off their sites. At a charge of −2, it has 1 P at 1.59 Å and 1 Al at 1.79 Å, where Se had 1 P at 2.19 Å and 1 Al at 2.53 Å, and lies 0.9 Å off the site, and 2 Cu atoms have moved 0.8 to 0.9 Å towards the defect's site.", "Formation energy, not settled: 1.20 eV with the Fermi level in mid-gap (1.02 eV at the valence-band top and 0.71 eV at the conduction-band bottom), under the conditions of growth that favour the defect most, with chemical potentials, counted from the elements at 0 K, of −3.75 eV for O and −0.01 eV for Se, in equilibrium with solid Al₂O₃ from the Materials Project, solid P₂Se₇ (structure by analogy), solid P₂Se₃ (structure by analogy) and solid Cu₂PSe₄ from OQMD.", "At a charge of −2 the defect can capture a hole from the valence-band top, which frees 1.81 eV. Its luminescence isn't settled, since its levels aren't, so these numbers are only for information. The atoms then move, by 16.9 amu^½ Å in mass-weighted distance, and give 0.31 eV to phonons, so the emission peaks at 1.50 eV. Of that relaxation, 0.05 eV is the correction for the cell's size, mostly for the ions' polarisation beyond it. The motion and its forces are only those within the cell. By the forces that set off that motion, the phonons' mean energy is 20 meV, and so the Huang–Rhys factor is 15. That makes the band 0.18 eV wide at half its height in the cold, and 0.30 eV at 300 K. The two states' parabolas cross 1.8 eV up, which is the classical barrier to capture without light. Any error in HSE06's gap passes into these energies. This capture is at the level (−1/−2), 1.81 eV above the valence-band top and 0.46 eV below the conduction-band bottom. That isn't among the levels above, since the state at a charge of −1 misses being stable by 0.21 eV where it comes nearest. In that state, with one unpaired electron and 73% of the atoms' spin on three Se and one P, it has 1 P at 1.57 Å and 1 Al at 1.85 Å, where Se had 1 P at 2.19 Å and 1 Al at 2.53 Å, and lies 0.9 Å off the site.", "At a charge of +2, +1, −1 and −2 at least one starting structure didn't settle, or rearranged the whole cell, and is left out. That near the conduction-band bottom, and at so high a charge, (0/−2) may not lie in the gap at all, given the error of the correction for the cell's size.", "These further numbers aren't settled. States at a charge of +2 and −1 aren't counted, since the whole cell rearranged. If they are counted, then by r²SCAN+rVV10's own states, at +2, +1, 0, −1 and −2, the uncounted state at a charge of +2 misses being stable by 0.15 eV, and the uncounted state at a charge of −1 misses being stable by 0.28 eV. A carrier in a wide orbital is counted from its band edge there, and moves with it from r²SCAN to HSE06. The energy of so spread a hole depends on the cell. At its one k-point, the perfect crystal's highest filled level lies 0.08 eV below the valence-band top.", "The remaining notes are on the crystal's structure and ground state.", "The crystal's relaxation moved far from the starting structure."]}, "run_times": {"this_property": ["Our DFT code, r²SCAN single point, 2 runs (10 atoms): 11 s (50 k-points) and 23 s (196 k-points) on 4 vCPUs (AMD EPYC).", "Our DFT code, r²SCAN single point with band energies, 4 runs (10 atoms): from 14 s (50 k-points, bands at 25 k-points) to 20 s (50 k-points, bands at 64 k-points) on 4 vCPUs (AMD EPYC), summing to 66 s.", "Our DFT code, HSE06 single point with band energies (10 atoms, 50 k-points, bands at 3 k-points): 74 s on 16 vCPUs (Intel Xeon).", "Our DFT code, r²SCAN DFPT Γ-point phonons, permittivity and Born charges with their ground state (10 atoms, 81 k-points, further k-points of its own for the field's response): 62 s on 16 vCPUs (AMD EPYC).", "pydefect, finite-size charge corrections, 20 runs: 1 to 4 s each on 4 vCPUs, summing to 47 s.", "Its runs, timed or not, include those on the perfect crystal, and any on an element, but not those behind its hull of competing phases."]}}